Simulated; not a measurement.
{"material": "amorphous SiO₂/largely crystalline HfO₂ with an oxide layer of 50% Mg and 50% W, at 3.6×10¹⁴ cations/cm²", "family": "thinner and thicker dipole layers between amorphous silica and largely crystalline hafnia", "design": {"dopant": "Mg", "codopant": "W", "share": 50, "cations": 4}, "added_cations_1e14_per_cm2": {"Mg": 1.81, "W": 1.81}, "method": "Learned potentials made this structure. NEP89 quenched the two films, and PET-MAD relaxed them, and then, with every mass set to 25 u, melted the middle of the stack at 5000 K, held it at 3200 K for 4.5 ps, cooled it to 1400 K in 9 ps and then to 100 K, and relaxed it. r²SCAN at 500 eV (PAW, Γ point, dipole correction) then relaxed it for up to 12 steps, towards 0.12 eV/Å. Atoms tagged 0 stayed where the potentials put them, and those tagged 2 moved as one body. The undoped stacks' and crystalline oxides' values were calculated beforehand in the DFT code, with the same PAW files. A threshold shift is the vacuum step of a blank, which is the same stack with a layer of HfO₂, less this stack's. The blank's layer has as many cations as this one. What HSE06 adds to the blank is taken from a blank with eight. No cell was tested for whether bonds still join the silica to the hafnia.", "check_against_measurements": "At this dose the method failed its check. With La, Al and Y, mean shifts from the blank were 0.165 V off, where predicting no shift gives 0.166, though the three came out in the measured order. From the stack with no layer, which wasn't the check's zero, they were 0.05 V off. The measured values were interpolated or scaled from other doses, and the other elements and quantities are unchecked at this one. Measured with Mg alone, in other stacks: −0.2 V (Ritzenthaler et al., ICICDT 2015) and −0.5 V (Sato et al., VLSI Symposium 2008), both at unknown doses. No measured shift was compared for W.", "limits": "There is no silicon channel, gate metal or fixed charge, and the layer was put at the interface by hand. The potentials have no explicit long-range electrostatics. PET-MAD's energies favour large dipoles more than r²SCAN's do, so it probably exaggerates differences between layers. The slab's free faces can set its gap. The melt's height is fixed by an assumed volume for each oxide, which the added thickness mostly repeats.", "note": "This is one small glass. Its step scatters from glass to glass by 0.6 to 1.2 V, depending on the layer, so only the mean of many is a prediction. A state's shares are as the DFT code divides it among the atoms, and another division would give other shares.", "zero_of_the_shifts": "The blank only adds HfO₂ to HfO₂, which should shift nothing, yet its vacuum step lies 0.21 ± 0.05 V from that of the stack with no layer, for an unknown cause. So the zero of these shifts is unsure by about that much, and those from the blank were mostly more negative than the measured ones.", "threshold_shift_of_all_cells_V": {"mean": -0.209, "standard_error": 0.069, "cells": 128, "mean_from_the_stack_with_no_layer": 0.004}, "r2SCAN": {"vacuum_step_hafnia_less_silica_eV": -2.178, "slab_gap_eV": 2.226, "highest_filled_state_shares": {"O": 0.94, "Si": 0.04, "Hf": 0.0, "Mg": 0.02, "W": 0.0}, "lowest_empty_state_shares": {"O": 0.37, "Si": 0.0, "Hf": 0.07, "Mg": 0.0, "W": 0.57}, "threshold_shift_V": 0.836, "largest_force_left_eV_per_angstrom": 0.111, "dopants": {"Mg": {"effective_coordination_number": 3.27, "oxygen_bond_angstrom": 1.996, "share_of_its_oxygens_on_Si": 0.38, "share_of_its_oxygens_on_Hf": 0.62}, "W": {"effective_coordination_number": 4.73, "oxygen_bond_angstrom": 1.847, "share_of_its_oxygens_on_Si": 0.1, "share_of_its_oxygens_on_Hf": 0.7}}, "Si_O_Si_bridges": 45, "oxygens_on_one_Si": 6, "O_O_bonds": 0}, "structure_from_the_learned_potentials": {"cell_angstrom": [10.5, 10.5, 28.0], "elements": "O O O O O Si Si O Si Si Si O Si Si O O O Si O Si Si O O Si Si Si O O O O O Si O O O O O O O O Si O O O Si O O O O O O O O Si O O O Si Si O Si Si Si O Si O Si O O O O O Hf O O O Hf O Hf O O O O O O O Hf O O O Hf Hf O O O O Hf O O O O O O Hf Hf O Hf O Hf O O Hf O O Hf Hf O O Hf O Hf O Hf O Hf O Hf O O Hf O Hf O O Hf O O O O O O O Hf Hf O Mg O O O O O W O Mg O W", "tags": "101011000000111100101101001100010011001110100001010111001011010010110110211222221212112212212221212111111112222111222112211211122212121221211211111111111111", "positions_angstrom": [[7.485, 0.743, 13.46], [6.463, 9.793, 5.276], [3.285, 1.825, 16.641], [7.145, 3.904, 5.656], [7.252, 5.136, 12.161], [9.199, 0.768, 8.995], [5.062, 9.721, 6.114], [4.737, 3.018, 6.2], [2.286, 0.317, 6.193], [1.471, 7.931, 7.462], [6.609, 5.971, 8.549], [3.157, 4.156, 7.93], [3.046, 6.286, 11.46], [0.501, 6.771, 12.781], [1.367, 8.324, 9.108], [4.537, 5.8, 11.891], [5.326, 6.929, 8.174], [5.747, 4.28, 6.391], [3.055, 7.873, 11.095], [3.699, 2.698, 7.389], [8.339, 8.757, 10.588], [5.358, 3.652, 10.706], [3.79, 0.089, 5.557], [5.852, 5.07, 11.28], [8.681, 3.822, 6.224], [6.807, 9.943, 8.543], [9.378, 9.851, 9.867], [1.744, 10.143, 11.387], [4.597, 8.189, 6.004], [6.177, 4.528, 7.942], [0.676, 4.201, 8.568], [4.326, 2.435, 10.186], [8.748, 3.639, 7.844], [8.982, 10.395, 5.336], [9.788, 5.744, 12.475], [6.51, 5.968, 10.109], [1.889, 9.407, 6.905], [8.011, 6.479, 7.828], [9.749, 2.114, 9.739], [7.565, 0.866, 8.854], [2.202, 4.233, 9.245], [4.516, 2.015, 8.608], [4.433, 10.36, 13.518], [9.978, 0.842, 7.553], [9.97, 1.032, 5.937], [5.452, 10.163, 7.653], [8.366, 7.775, 5.513], [2.754, 3.022, 10.208], [2.732, 6.909, 7.21], [0.498, 7.926, 11.622], [0.962, 0.732, 5.329], [1.84, 9.535, 14.074], [4.685, 1.235, 11.122], [1.656, 8.628, 10.701], [9.45, 2.54, 5.577], [2.49, 1.681, 7.067], [8.154, 9.138, 12.144], [7.912, 9.303, 5.854], [8.702, 10.152, 13.249], [6.876, 9.028, 9.873], [9.066, 6.73, 6.568], [8.618, 5.696, 11.361], [4.341, 6.862, 6.865], [4.889, 5.607, 5.96], [1.311, 0.199, 12.884], [9.337, 5.275, 5.886], [9.72, 3.643, 9.129], [6.474, 7.254, 17.11], [0.046, 7.358, 6.898], [2.46, 5.573, 10.108], [9.077, 4.607, 10.246], [7.828, 9.237, 7.488], [9.542, 9.35, 21.184], [1.647, 5.908, 18.804], [8.344, 0.581, 17.072], [0.154, 0.601, 20.905], [6.873, 7.6, 22.276], [5.722, 2.35, 22.715], [4.282, 2.349, 21.195], [2.914, 9.342, 22.657], [9.142, 4.469, 16.974], [0.47, 5.851, 22.721], [1.433, 1.911, 18.561], [5.722, 5.854, 22.715], [4.05, 4.433, 17.051], [9.183, 2.162, 19.023], [6.874, 4.101, 22.281], [2.912, 5.845, 22.669], [3.983, 9.315, 19.044], [0.155, 4.099, 20.908], [9.539, 2.351, 21.187], [2.391, 7.848, 18.529], [2.876, 0.599, 20.71], [5.402, 4.099, 20.899], [2.913, 2.341, 22.674], [3.365, 9.636, 16.528], [9.54, 5.851, 21.183], [6.641, 2.573, 18.552], [0.47, 2.348, 22.724], [1.96, 6.041, 12.657], [5.751, 9.407, 15.49], [5.577, 0.554, 17.564], [1.49, 9.725, 18.647], [5.165, 2.614, 17.011], [0.133, 5.765, 17.355], [6.796, 5.795, 18.998], [10.479, 8.7, 15.686], [5.403, 7.597, 20.889], [4.285, 5.847, 21.194], [2.88, 7.587, 20.709], [8.161, 2.354, 22.653], [8.087, 7.625, 18.537], [6.752, 9.176, 18.778], [4.246, 5.515, 19.155], [1.622, 7.596, 22.294], [1.62, 4.096, 22.3], [8.13, 4.1, 20.696], [9.268, 7.594, 16.896], [7.071, 0.379, 15.501], [8.13, 0.605, 20.695], [6.87, 0.601, 22.278], [9.382, 5.935, 19.045], [3.044, 0.665, 18.383], [8.161, 9.351, 22.645], [2.561, 3.999, 18.461], [4.006, 2.414, 19.026], [7.343, 0.695, 18.783], [2.877, 4.088, 20.716], [0.471, 9.348, 22.722], [4.287, 9.347, 21.187], [1.261, 7.567, 16.85], [1.622, 0.597, 22.296], [9.297, 9.482, 19.045], [0.158, 7.601, 20.9], [8.036, 4.079, 18.493], [5.722, 9.35, 22.708], [8.162, 5.854, 22.648], [1.294, 4.179, 16.951], [8.132, 7.598, 20.693], [6.424, 4.443, 16.946], [10.171, 0.165, 12.896], [5.4, 0.601, 20.893], [10.419, 0.57, 18.214], [5.255, 8.942, 17.403], [8.734, 9.565, 14.777], [5.676, 1.025, 12.649], [3.926, 7.661, 14.362], [0.196, 7.401, 14.232], [8.646, 7.174, 10.612], [0.468, 0.193, 16.308], [1.786, 1.538, 13.585], [5.381, 5.777, 17.729], [4.057, 7.221, 17.411], [1.693, 1.729, 15.502], [6.013, 2.021, 15.324], [3.641, 9.306, 14.679]]}, "structure_after_r2SCAN": {"cell_angstrom": [10.5, 10.5, 28.0], "elements": "O O O O O Si Si O Si Si Si O Si Si O O O Si O Si Si O O Si Si Si O O O O O Si O O O O O O O O Si O O O Si O O O O O O O O Si O O O Si Si O Si Si Si O Si O Si O O O O O Hf O O O Hf O Hf O O O O O O O Hf O O O Hf Hf O O O O Hf O O O O O O Hf Hf O Hf O Hf O O Hf O O Hf Hf O O Hf O Hf O Hf O Hf O Hf O O Hf O Hf O O Hf O O O O O O O Hf Hf O Mg O O O O O W O Mg O W", "tags": "101011000000111100101101001100010011001110100001010111001011010010110110211222221212112212212221212111111112222111222112211211122212121221211211111111111111", "positions_angstrom": [[7.473, 0.591, 13.371], [6.463, 9.793, 5.276], [3.183, 1.588, 16.512], [7.145, 3.904, 5.656], [7.256, 5.106, 12.133], [9.207, 0.749, 8.991], [5.062, 9.721, 6.114], [4.737, 3.018, 6.2], [2.286, 0.317, 6.193], [1.471, 7.931, 7.462], [6.609, 5.971, 8.549], [3.157, 4.156, 7.93], [3.07, 6.267, 11.412], [0.518, 6.662, 12.675], [1.373, 8.308, 9.1], [4.549, 5.788, 11.872], [5.326, 6.929, 8.174], [5.747, 4.28, 6.391], [3.063, 7.866, 11.105], [3.699, 2.698, 7.389], [8.368, 8.691, 10.501], [5.362, 3.702, 10.604], [3.79, 0.089, 5.557], [5.862, 5.073, 11.25], [8.681, 3.822, 6.224], [6.807, 9.943, 8.543], [9.401, 9.813, 9.821], [1.72, 10.127, 11.338], [4.597, 8.189, 6.004], [6.177, 4.528, 7.942], [0.676, 4.201, 8.568], [4.328, 2.459, 10.188], [8.748, 3.639, 7.844], [8.982, 10.395, 5.336], [9.79, 5.663, 12.388], [6.532, 6.001, 10.11], [1.889, 9.407, 6.905], [8.011, 6.479, 7.828], [9.776, 2.087, 9.734], [7.57, 0.857, 8.872], [2.202, 4.233, 9.232], [4.516, 2.015, 8.608], [4.405, 10.146, 13.357], [9.978, 0.842, 7.553], [9.97, 1.032, 5.937], [5.452, 10.163, 7.653], [8.366, 7.775, 5.513], [2.749, 3.034, 10.207], [2.732, 6.909, 7.21], [0.518, 7.878, 11.593], [0.962, 0.732, 5.329], [1.756, 9.403, 13.934], [4.687, 1.35, 11.236], [1.666, 8.608, 10.679], [9.45, 2.54, 5.577], [2.49, 1.681, 7.067], [8.23, 8.993, 12.072], [7.912, 9.303, 5.854], [8.717, 10.054, 13.14], [6.888, 8.99, 9.844], [9.066, 6.73, 6.568], [8.603, 5.656, 11.29], [4.341, 6.862, 6.865], [4.889, 5.607, 5.96], [1.283, 0.164, 12.838], [9.337, 5.275, 5.886], [9.729, 3.608, 9.112], [6.407, 6.882, 16.886], [0.046, 7.358, 6.898], [2.498, 5.597, 10.041], [9.033, 4.538, 10.214], [7.828, 9.237, 7.488], [9.473, 8.974, 20.969], [1.598, 5.451, 18.513], [8.27, 0.252, 16.91], [0.086, 0.224, 20.689], [6.804, 7.223, 22.06], [5.653, 1.974, 22.499], [4.214, 1.972, 20.98], [2.845, 8.965, 22.442], [9.099, 4.087, 16.756], [0.401, 5.474, 22.505], [1.39, 1.585, 18.418], [5.654, 5.477, 22.499], [3.983, 4.08, 16.85], [9.123, 1.83, 18.833], [6.805, 3.724, 22.065], [2.844, 5.468, 22.453], [3.932, 8.944, 18.833], [0.086, 3.722, 20.692], [9.47, 1.974, 20.972], [2.343, 7.464, 18.338], [2.808, 0.222, 20.494], [5.333, 3.722, 20.683], [2.845, 1.964, 22.458], [3.325, 9.374, 16.361], [9.472, 5.474, 20.968], [6.58, 2.225, 18.341], [0.401, 1.971, 22.509], [1.964, 5.927, 12.568], [5.736, 9.083, 15.297], [5.512, 0.216, 17.358], [1.442, 9.361, 18.473], [5.104, 2.276, 16.798], [0.085, 5.387, 17.099], [6.748, 5.431, 18.776], [10.422, 8.46, 15.587], [5.335, 7.22, 20.674], [4.216, 5.47, 20.979], [2.811, 7.21, 20.493], [8.092, 1.978, 22.437], [8.028, 7.264, 18.315], [6.686, 8.809, 18.545], [4.208, 5.187, 18.943], [1.553, 7.219, 22.078], [1.552, 3.719, 22.085], [8.061, 3.724, 20.48], [9.191, 7.242, 16.686], [7.028, 0.055, 15.331], [8.061, 0.228, 20.48], [6.802, 0.224, 22.062], [9.34, 5.562, 18.809], [2.984, 0.284, 18.16], [8.092, 8.974, 22.43], [2.483, 3.532, 18.214], [3.969, 2.037, 18.832], [7.244, 0.332, 18.588], [2.809, 3.712, 20.501], [0.402, 8.972, 22.506], [4.218, 8.97, 20.971], [1.177, 7.244, 16.72], [1.554, 0.22, 22.08], [9.235, 9.098, 18.836], [0.089, 7.224, 20.684], [7.984, 3.712, 18.274], [5.653, 8.974, 22.492], [8.093, 5.478, 22.432], [1.224, 3.711, 16.627], [8.063, 7.222, 20.477], [6.365, 4.082, 16.722], [10.146, 0.183, 12.835], [5.331, 0.224, 20.678], [10.363, 0.232, 18.086], [5.195, 8.579, 17.165], [8.735, 9.366, 14.635], [5.558, 1.145, 12.868], [3.798, 7.477, 14.164], [0.23, 7.2, 14.165], [8.705, 7.112, 10.508], [0.406, -0.062, 16.214], [1.79, 1.463, 13.584], [5.324, 5.416, 17.518], [3.981, 6.874, 17.186], [1.535, 1.916, 15.462], [5.83, 1.65, 15.043], [3.548, 9.126, 14.487]]}, "run_times": ["melt and quench of 2 cells with the learned potential PET-MAD, 64 runs (156 atoms): 2,168 to 6,032 s each on 4 vCPUs (AMD EPYC, Intel Xeon).", "r²SCAN relaxation, 128 runs (156 atoms): 76 to 901 s each on 16 vCPUs (AMD EPYC, Intel Xeon).", "HSE06 single point, 4 runs (156 atoms): 387 to 695 s each on 16 vCPUs (AMD EPYC)."]}